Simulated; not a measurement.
{"formula": "Pd2OF2", "space_group": "I4_1/amd", "property": "lattice thermal conductivity", "of": {"temperature_K": 600}, "method": {"name": "the phonons' Boltzmann equation by relaxation times, with three-phonon and isotope scattering, and wave-like tunnelling between branches, on forces from r²SCAN", "program": "The DFT code and phono3py 4.13, with our own scripts for the force constants", "known_error": "In our tests near 300 K, some in PBEsol, crystals that were too anharmonic for this method or had imaginary modes came out at 0.3 to 4 times the measured value."}, "notes": ["The crystal is taken as perfectly ordered, and any mixing of its elements on one kind of site, as in a solid solution, would usually lower the conductivity, and greatly if their masses differ widely.", "Wavevectors q are in the reciprocal axes of the conventional cell.", "The remaining notes are on the crystal's structure and ground state.", "In our tests on compounds of Rh, Ir, Pd, Pt or Au with oxygen or a halogen, the gap in r²SCAN was typically 30 to 50% narrower than HSE06's, which may itself be too wide."], "caution": "Some of these results are doubtful; see the notes after them.", "values": {"conductivity_W_per_m_K": null}, "structure": {"origin_choice": 2, "cell": {"a": 6.005, "c": 10.413}, "sites": [["Pd", "8c", 0, 0, 0], ["O", "4a", 0, 0.75, 0.125], ["F", "8e", 0, 0.25, 0.1309]], "relaxed_in": "r²SCAN", "starting_structure": "a calculated one from the Open Quantum Materials Database"}, "ground_state": {"method": "r²SCAN", "program": "dft", "energy_above_hull_meV_per_atom": 109, "magnetic_order": "none"}, "notes_on_the_results": {"notes": ["The conductivity isn't settled, since the fitted force constants give imaginary phonons, among them one of 10i cm⁻¹ at the zone-boundary point q = (0, 0, 1) (in the Brillouin zone of I4_1/amd), moving the atoms mostly perpendicular to c, with 99% of its kinetic energy on F, which may be the fit's error or a real instability.", "With the imaginary modes simply left out, phono3py gives 2.7 W/(m K) at 600 K, as a mean over directions, with principal values from 1.6 to 3.3. That is by relaxation times and tunnelling, and without four-phonon scattering. It may be far off, and counts as no value. In our test in DFT, five real crystals with modes of up to 110i cm⁻¹ came out at 0.3 to 1.9 times their measured conductivities.", "Its harmonic spectrum, by frozen waves, leaves it unsettled whether any mode is imaginary. The lowest came out at 10i cm⁻¹ at the zone-boundary point q = (0, 0, 1).", "The remaining notes are on the crystal's structure and ground state.", "The crystal's relaxation began in space group Fddd with 10 atoms in the primitive cell, and ended within 0.03 Å of the higher symmetry of space group I4_1/amd."]}, "run_times": {"this_property": ["Drawing of randomly displaced supercells: 1 s on 4 vCPUs (AMD EPYC).", "r²SCAN single point, 60 runs: from 8 s (30 atoms, 18 k-points) to 24 s (50 atoms, 16 k-points) on 16 vCPUs, summing to 12 min.", "r²SCAN single point, 26 runs: from 16 s (30 atoms, 9 k-points) to 29 s (40 atoms, 9 k-points) on 4 vCPUs (AMD EPYC), summing to 9.7 min.", "r²SCAN DFPT permittivity and Born charges with their ground state (10 atoms, 5×5×5 k-mesh, further k-points of its own for the field's response): 20 s on 16 vCPUs (AMD EPYC).", "phono3py, harmonic phonons, after a fit of force constants to given forces (10 atoms, 810 q-points): 19 s on 16 vCPUs (AMD EPYC).", "phono3py, phonon Boltzmann transport by relaxation times with three-phonon scattering, after a fit of force constants to given forces (10 atoms, 810 q-points): 65 s on 16 vCPUs (AMD EPYC).", "Together these used 4.4 vCPU-hours."]}}